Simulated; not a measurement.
{"formula": "Ba4SiAs4", "space_group": "P-43n", "property": "band gap under pressure", "method": {"name": "r²SCAN+rVV10, from cells of slightly less and more volume with the shape and atoms relaxed, at 0 K", "program": "dft", "known_error": "In our tests of r²SCAN on nine mostly stiff crystals without moments, the gap's dE/d ln V was on average 1.0 eV from the measured one and its dE/dP 7 meV per GPa, though a soft crystal's error per GPa can be many times that."}, "notes": ["The remaining notes are on the crystal's structure and ground state.", "The gap in r²SCAN+rVV10 is typically 20 to 30% too narrow, by our tests."], "caution": "Some of these results are doubtful; see the notes after them.", "structure": {"cell": {"a": 13.325}, "sites": [["Ba", "8e", 0.145, 0.145, 0.145], ["Ba", "24i", 0.0949, 0.3551, 0.8678], ["Si", "2a", 0, 0, 0], ["Si", "6c", 0.25, 0.5, 0], ["As", "8e", 0.3961, 0.3961, 0.3961], ["As", "24i", 0.1029, 0.3483, 0.6115]], "relaxed_in": "r²SCAN+rVV10", "starting_structure": "a measured one from the Crystallography Open Database"}, "values": {"gap_slope_with_pressure_meV_per_GPa": -22.6, "gap_slope_with_log_volume_eV": 0.95, "least_direct_gap_slope_with_log_volume_eV": 0.72, "hydrostatic_bulk_modulus_GPa": 41.8}, "ground_state": {"method": "r²SCAN+rVV10", "program": "dft", "energy_above_hull_meV_per_atom": 0, "band_gap_eV": 1.24, "magnetic_order": "none"}, "notes_on_the_results": {"notes": ["With 2% less and more volume (steps of 0.02 in ln V), and the shape and atoms relaxed, the pressure changes by +0.88 and −0.80 GPa, which is a bulk modulus of 41.8 GPa.", "The r²SCAN+rVV10 gap changes by −21 meV when squeezed and by +17 meV when stretched, so dE/d ln V is 0.95 eV and dE/dP is −22.6 meV per GPa.", "The least direct gap changes by −15 meV when squeezed and by +14 meV when stretched, so its dE/d ln V is 0.72 eV and its dE/dP is −17.3 meV per GPa.", "A slope of under 1 eV in the volume is within the method's error, so even its sign is unsure."]}, "run_times": {"this_property": ["r²SCAN+rVV10 relaxation in a fixed cell, 3 runs (72 atoms, 3×3×3 k-mesh): from 66 s (3 steps) to 82 s (4 steps) on 16 vCPUs (AMD EPYC), summing to 3.7 min.", "r²SCAN+rVV10 single point with band energies, 4 runs (72 atoms, 4 k-points): from 1.8 min (bands at 21 k-points) to 4.4 min (bands at 22 k-points) on 16 vCPUs, summing to 11 min.", "Together these used 3.9 vCPU-hours."]}}